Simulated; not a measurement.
{"formula": "Hf3Rh4Ag", "space_group": "R-3m", "property": "electric field gradients and quadrupole couplings", "method": {"name": "r²SCAN", "program": "dft", "known_error": "In our tests on 74 crystals, 83 quadrupole couplings of various elements lay typically 10% from the measured ones, and within 25% four times in five, though small ones can be far off."}, "notes": ["The gradients are for atoms at rest. Vzz is the tensor's principal value of largest size. A coupling is the size of eQVzz/h, for the isotope's tabulated quadrupole moment Q (Stone, IAEA, INDC(NDS)-0833, 2021). A site's number counts its element's sites in the structure's order.", "Spin–orbit coupling is left out, which can move the gradients at and beside Hf. In our tests it moved some heavy elements' by next to nothing, and Bi's in Bi₂Se₃ by over half."], "caution": "Some of these results are doubtful; see the notes after them.", "structure": {"cell": {"a": 4.551, "c": 22.216}, "sites": [["Hf", "3a", 0, 0, 0], ["Hf", "6c", 0, 0, 0.2425], ["Rh", "6c", 0, 0, 0.1182], ["Rh", "6c", 0, 0, 0.3702], ["Ag", "3b", 0, 0, 0.5]], "relaxed_in": "r²SCAN", "starting_structure": "a guess, made by putting other elements into another crystal's structure, and relaxing or resizing it with learned potentials"}, "values": {"sites": {"Hf1": {"Vzz_1e21_V_per_m2": 0.85, "asymmetry": 0.0, "Vzz_axis": "along c (towards a neighbouring Rh)", "isotope": "177Hf", "quadrupole_coupling_size_MHz": 69.2, "highest_NQR_line_MHz": 14.8}, "Hf2": {"Vzz_1e21_V_per_m2": 3.65, "asymmetry": 0.0, "Vzz_axis": "along c (towards a neighbouring Rh)", "isotope": "177Hf", "quadrupole_coupling_size_MHz": 297, "highest_NQR_line_MHz": 63.7}, "Rh1": {"Vzz_1e21_V_per_m2": 8.35, "asymmetry": 0.0}, "Rh2": {"Vzz_1e21_V_per_m2": -2.71, "asymmetry": 0.0}, "Ag": {"Vzz_1e21_V_per_m2": 0.54, "asymmetry": 0.0}}}, "ground_state": {"method": "r²SCAN", "program": "dft", "energy_above_hull_meV_per_atom": 22, "magnetic_order": "none"}, "notes_on_the_results": {"notes": ["At Rh1, Rh2 and Ag, a coarser mesh of k-points may change the gradient by up to a quarter, or by 0.04 × 10²¹ V/m² where it is small."]}, "run_times": {"this_property": ["r²SCAN single point with electric field gradients (8 atoms, 2,916 k-points): 18 s on 16 vCPUs (AMD EPYC).", "r²SCAN single point with electric field gradients (8 atoms, 1,372 k-points): 32 s on 4 vCPUs (AMD EPYC).", "Together these used 6.9 vCPU-minutes."]}}